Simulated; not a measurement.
{"formula": "Na2LiNi3O6", "space_group": "P-1", "property": "electric field gradients and quadrupole couplings", "method": {"name": "r²SCAN+U (U = 2.4 eV on Ni)", "program": "our DFT code", "known_error": "In our tests on 74 crystals, none a known magnet or with a U, 83 quadrupole couplings lay typically 10% from the measured ones, but small ones can be far off, and in four salts with nearly degenerate d orbitals Fe's Mössbauer splittings were mostly 1.6 to 3 times too large."}, "notes": ["The gradients are for atoms at rest. Vzz is the tensor's principal value of largest size. A coupling is the size of eQVzz/h, for the isotope's tabulated quadrupole moment Q (Stone, IAEA, INDC(NDS)-0833, 2021). A site's number counts its element's sites in the structure's order.", "The gradients are those of the magnetic state, whose order, uneven filling of the orbitals or slight distortion can give a site a gradient or an asymmetry that the structure's symmetry forbids. Where it makes a site's atoms differ, the largest is given. An NQR line leaves out the hyperfine field of that order, which would split it.", "The remaining notes are on the crystal's structure and ground state.", "In our tests on oxides, the gap in r²SCAN with a U missed measured ones by 0.5 eV on average, and was about as often too wide as too narrow.", "r²SCAN+U can choose the wrong magnetic order, or give one to a crystal that really has none."], "caution": "Some of these results are doubtful; see the notes after them.", "structure": {"cell": {"a": 2.987, "b": 6.116, "c": 6.637, "alpha": 72.23, "beta": 77.99, "gamma": 86.25}, "sites": [["Na", "2i", 0.3336, 0.6688, 0.3314], ["Li", "1a", 0, 0, 0], ["Ni", "1c", 0, 0.5, 0], ["Ni", "2i", 0.3308, 0.1635, 0.3322], ["O", "2i", 0.1266, 0.6068, 0.6965], ["O", "2i", 0.2045, 0.0607, 0.6435], ["O", "2i", 0.4534, 0.2598, 0.0262]], "relaxed_in": "r²SCAN+U (U = 2.4 eV on Ni)", "starting_structure": "a calculated one from the Materials Project"}, "values": {"sites": {"Na": {"Vzz_1e21_V_per_m2": -1.06, "asymmetry": 0.68, "Vzz_axis": "at 50° to its shortest bond (to O)", "isotope": "23Na", "quadrupole_coupling_size_MHz": 2.67, "highest_NQR_line_MHz": 1.43}, "Li": {"Vzz_1e21_V_per_m2": 0.12, "asymmetry": 0.77, "isotope": "7Li", "quadrupole_coupling_size_MHz": 0.116, "highest_NQR_line_MHz": 0.064}, "Ni1": {"Vzz_1e21_V_per_m2": -2.12, "asymmetry": 0.72, "isotope": "61Ni", "quadrupole_coupling_size_MHz": 8.31, "highest_NQR_line_MHz": 4.5}, "Ni2": {"Vzz_1e21_V_per_m2": -4.82, "asymmetry": 0.26, "isotope": "61Ni", "quadrupole_coupling_size_MHz": 18.9, "highest_NQR_line_MHz": 9.55}, "O1": {"Vzz_1e21_V_per_m2": -6.79, "asymmetry": 0.29, "isotope": "17O", "quadrupole_coupling_size_MHz": 4.2, "highest_NQR_line_MHz": 1.24}, "O2": {"Vzz_1e21_V_per_m2": -6.49, "asymmetry": 0.2, "isotope": "17O", "quadrupole_coupling_size_MHz": 4.02, "highest_NQR_line_MHz": 1.2}, "O3": {"Vzz_1e21_V_per_m2": -5.77, "asymmetry": 0.3, "isotope": "17O", "quadrupole_coupling_size_MHz": 3.57, "highest_NQR_line_MHz": 1.05}}}, "ground_state": {"method": "r²SCAN+U", "program": "our DFT code", "energy_above_hull_meV_per_atom": 20, "magnetic_order": "antiferromagnetic"}, "notes_on_the_results": {"notes": ["The gradient at Ni1 and Ni2 is less sure than the known error says. In our repeats of gradients over 0.3 × 10²¹ V/m² that passed our other checks, our DFT code's and VASP's sizes differed by over a quarter at 17 of 48 sites of Ni and 12 of 44 of Ir, against 4% of all others.", "The remaining notes are on the crystal's structure and ground state.", "The electrons with a U may settle in several states, and this is the lowest that a search found in this cell."]}, "run_times": {"this_property": ["Our DFT code, r²SCAN+U single point with electric field gradients (24 atoms, 200 k-points, spin-polarised): 96 s on 16 vCPUs (Intel Xeon)."]}}